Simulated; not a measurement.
{"formula": "BaZn2Si2O7", "space_group": "Cmcm", "property": "point defect", "of": {"defect": "K on Ba's site"}, "method": {"name": "r²SCAN supercell at one k-point, searched from several starting structures in PBEsol, corrected for its size, and set against HSE06's band edges", "program": "VASP 6.6.1, with our DFT code for the band edges and the permittivity, and pydefect 0.10.1 for the correction", "known_error": "Twenty-four acceptors' levels were 0.26 eV from measured ones on average, and mostly too deep, and localised holes were up to 0.8 eV too deep; formation energies were 0.5 eV off for Schottky and Frenkel pairs, nearly all in halides, and a like calculation of neutral oxygen vacancies was 0.8 eV off."}, "notes": ["Charges from +1 to −1 were calculated, in a supercell of 72 atoms whose images lie 10.1 Å apart. There, at one mean-value k-point, away from Γ, VASP relaxed seven defect structures with PBEsol, and then, with r²SCAN, the best at each charge that the defect held. A relaxation stops, often at its first step in the second functional, once it is predicted to gain under 4 meV more in the first or 8 meV in the second, and that gain is counted. One that runs out of steps may have up to 50 meV left. The size correction (after Kumagai and Oba) uses a static permittivity of 8.1 to 10.4 by axis.", "The remaining notes are on the crystal's structure and ground state.", "The gap in r²SCAN is typically 20 to 30% too narrow, by our tests."], "caution": "Some of these results are doubtful; see the notes after them.", "structure": {"cell": {"a": 12.96, "b": 7.838, "c": 6.625}, "sites": [["Ba", "4c", 0, 0.2335, 0.25], ["Zn", "8e", 0.2747, 0, 0], ["Si", "8g", 0.1187, 0.7962, 0.25], ["O", "4c", 0, 0.881, 0.25], ["O", "8g", 0.1929, 0.9663, 0.25], ["O", "16h", 0.1317, 0.3104, 0.5445]], "relaxed_in": "r²SCAN", "starting_structure": "a calculated one from the Materials Project"}, "values": {"host_band_gap_eV": 5.27, "stable_charges": [0, -1], "further_charges_may_be_stable": true, "transition_levels": [{"charges": "0/-1", "above_valence_band_eV": 1.2, "below_conduction_band_eV": 4.07, "kind": "hole localised at the defect"}], "formation_energy_with_fermi_level_at_valence_band_top_eV": {"0": 1.64, "-1": 2.84}, "formation_energy_with_fermi_level_in_mid_gap_eV": 0.21, "growth_for_these_energies": {"favours_the_defect": "most", "chemical_potentials_from_elements_at_0_K_eV": {"K": -2.75, "Ba": -6.01}, "in_equilibrium_with": ["O₂ gas at 1000 K and 1 bar", "solid Zn₂SiO₄ from the Materials Project", "solid K₂Zn₂Si₃O₉ (structure by analogy)"]}, "unpaired_electrons": {"0": 1, "-1": 0}, "capture_of_a_carrier": {"charge_before": 0, "captures": "electron", "zero_phonon_line_eV": 4.07, "relaxation_energy_eV": 1.28, "mean_phonon_energy_meV": 72, "huang_rhys_factor": 17.8, "classical_barrier_to_nonradiative_capture_eV": 1.52, "emission_peak_if_radiative_eV": 2.79, "emission_width_at_300_K_eV": 0.76}}, "ground_state": {"method": "r²SCAN", "program": "our DFT code", "energy_above_hull_meV_per_atom": 0, "magnetic_order": "none"}, "notes_on_the_results": {"notes": ["Aligned by the mean electrostatic potential, HSE06's valence-band top lies 0.90 eV below r²SCAN's, and its conduction-band bottom 0.37 eV above r²SCAN's, whose gap is 4.00 eV with the supercell's settings. Unless it is said below, a deep level stays put while those edges move, so its depth changes by that edge's shift.", "At the level (0/−1) the hole is localised on a single O (one with 1 K, 1 Si and 1 Zn neighbours). Its energy is taken from the orbital that it empties, in the distorted cell with that orbital filled, since r²SCAN would spread it out, and moves with the valence-band top from r²SCAN to HSE06. It isn't known whether the defect can turn positive, since no starting structure put a second hole into the first one's distortion.", "At a charge of −1, it has 5 O at 2.68 to 2.84 Å, where Ba had 5 O at 2.66 to 2.76 Å. At a charge of 0 the defect has the localised hole. 77% of its orbital is on one O, with 13% in all on two more O nearby. The first O's bond to Si, of 1.59 Å, lengthens by 0.08 Å, its bond to Zn, of 1.91 Å, lengthens by 0.15 Å, and its bond to K, of 2.69 Å, lengthens by 0.15 Å.", "At a charge of 0 the defect can capture an electron from the conduction-band bottom, which frees 4.07 eV. The atoms then move, by 3.0 amu^½ Å in mass-weighted distance, and give 1.28 eV to phonons, so the emission peaks at 2.79 eV. Of that relaxation, 0.43 eV is the correction for the cell's size, mostly for the ions' polarisation beyond it. The motion and its forces are only those within the cell. By the forces that set off that motion, the phonons' mean energy is 72 meV, and so the Huang–Rhys factor is 18. That makes the band 0.72 eV wide at half its height in the cold, and 0.76 eV at 300 K. The two states' parabolas cross 1.5 eV up, which is the classical barrier to capture without light. Any error in HSE06's gap passes into these energies. Stiff modes rule the phonons' mean energy, so the Huang–Rhys factor is a lower bound. In our tests in GaN, this method's emission peaks were 0.15 to 0.9 eV too low.", "By this method a hole also traps itself in the perfect crystal, by 0.54 eV, so no more than the rest of its depth binds it to the defect.", "With the Fermi level at the valence-band top, the formation energy is 3.60 eV at a charge of +1. By these runs that charge is never stable, and in a larger cell the defect may not keep it.", "O₂ is taken as no richer than at 1000 K and 1 bar, and all else is at 0 K. With the Fermi level less than 2.43 eV below the conduction-band bottom its energy is below zero, so it would form until it had pushed the Fermi level back.", "Only the nearest neighbours are listed, so longer bonds may be left out. HSE06 often makes so wide a gap too narrow, by a few tenths of an eV or, in the widest, by over 2 eV, so levels may lie further from one edge or both than is given, and one just inside the true gap may be missed. The edges' error also passes into the formation energies of charged states, and of those with a shallow or localised carrier.", "The remaining notes are on the crystal's structure and ground state.", "The crystal's relaxation began in space group Cmc2_1 with 24 atoms in the primitive cell, and ended within 0.03 Å of the higher symmetry of space group Cmcm."]}, "run_times": {"this_property": ["Our DFT code, r²SCAN single point (24 atoms, 36 k-points): 12 s on 4 vCPUs (AMD EPYC).", "Our DFT code, HSE06 single point with band energies (24 atoms, 3×3×3 k-mesh, bands at 1 k-point): 62 s on 16 vCPUs (AMD EPYC).", "Our DFT code, r²SCAN single point with band energies (24 atoms, 64 k-points, bands at 4 k-points): 19 s on 4 vCPUs (AMD EPYC).", "Our DFT code, r²SCAN DFPT Γ-point phonons, permittivity and Born charges with their ground state (24 atoms, 36 k-points, further k-points of its own for the field's response): 44 s on 16 vCPUs (AMD EPYC).", "pydefect, finite-size charge corrections, 14 runs: 2 to 5 s each on 4 vCPUs (AMD EPYC), summing to 42 s.", "Its runs, timed or not, include those on the perfect crystal, and any on an element, but not those behind its hull of competing phases."]}}